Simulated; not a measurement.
{"layers_of": "tmeda", "formula": "C6H16N2", "series": "Only the coverage changes.", "abbreviations": {"tmeda": "tetramethylethylenediamine, C6H16N2"}, "face": "Co(0001)", "about": "Part of a network of reactions for the thermal atomic layer deposition of Co on itself. The slab was cut from the crystal at rev-vdW-DF2's lattice (a = 2.478, c = 4.003 Å), and is 6.0 Å thick, with its lowest 50% of atoms held. It's a magnet in rev-vdW-DF2, with up to 1.7 μB on an atom, and the learned potentials that proposed its structures take no spin. In rev-vdW-DF2's tests of this slab with Cl, CO and an adatom, a finer k-mesh than the energies' moved an energy of adsorption by up to 0.02 eV (1.2%), a wider cell (where the site was the same) by 0.01 eV (0.7%), and more held layers by 0.02 eV (0.9%), where the percentages are of those energies' mean size. r²SCAN+rVV10 makes the clean slab a stronger magnet than rev-vdW-DF2 does (1.80 μB an atom against 1.67), and can stand apart on it: counted from CH₄ and H₂, it puts a C atom 0.67 eV higher, against at most 0.13 on the pure metals without spin.", "method": "Plane-wave PAW DFT in our DFT code. rev-vdW-DF2 made the structures and vibrations, from starts that learned potentials proposed, and r²SCAN+rVV10, optB88-vdW and RPBE are single points on those structures. optB88-vdW is close kin to rev-vdW-DF2, so their agreement shows little. RPBE has no dispersion, so it binds large fragments too weakly, to the slab and to each other. A star marks what is adsorbed. Energies are electronic, with no zero-point energy unless they say so. PET-MAD ran with D3 dispersion. The slab is Co64, with its lowest 32 atoms held, in a cell of 0.85 nm² by 27.5 Å, with a dipole correction. Its k-mesh is 2×2 shifted for structures and 3×3 shifted for energies, which are extrapolated from a Gaussian smearing of 0.2 eV. Each energy had a search for lower electronic states. rev-vdW-DF2's also tested for a magnet, and the other methods have spin only where it found one. Each layer is the lowest that was found with every copy whole and touching the slab, and with no atom of the slab over about 1.8 Å from its site. It has to repeat with the cell, so an order that doesn't fit is missed. Copies may not come within bonding distance, of about 1.25 single bonds, except by metal, Si or B atoms, or as bare P. Nothing here tests a layer against breaking up, or against a compound of the film. The cell holds only a few copies, and some counts can't pack evenly in it. So where the binding jumps, and by how much, depends on the cell as well as on the ligand. ", "known_errors": ["Against 9 binding energies of H, O and small molecules on Ru, Rh and Ir, derived from measurements, the mean absolute error was 0.33 eV (29% of the mean size) in rev-vdW-DF2, 0.49 (43%) in r²SCAN+rVV10, 0.33 (29%) in optB88-vdW and 0.29 (25%) in RPBE. In rev-vdW-DF2, all of them were too strong. RPBE's error is mostly that of NH₃ and two alkanes, which it binds too weakly or not at all. In rev-vdW-DF2, 7 differences between them of over 0.2 eV (0.61 on average) were 25% off, and 100% had the right sign. So rev-vdW-DF2 missed our pass mark (0.2 eV and 25%, with differences under 50% off and 85% right in sign). Trends between faces are barely tested. No measured case had a halogen, a precursor or a large ligand, or was on Mo or a compound.", "Against the 7 densest layers seen in vacuum on Ru and Rh, the mean absolute error was 0.10 of a layer (17% of the mean size) in rev-vdW-DF2, 0.14 (23%) in r²SCAN+rVV10, 0.10 (17%) in optB88-vdW and 0.08 (14%) in RPBE. Ours end where one more molecule binds by under 30 kT, partly at assumed temperatures, and Cl's and Br's were 56% and 31% too dense in rev-vdW-DF2, though slow sticking may limit the measured ones. Against 2 measured falls of binding with coverage on Ru, the mean absolute error was 0.18 eV (41% of the mean size) in rev-vdW-DF2, 0.15 (34%) in r²SCAN+rVV10, 0.18 (40%) in optB88-vdW and 0.07 (16%) in RPBE. So rev-vdW-DF2 met our pass mark (20% in the layers, and 0.2 eV and 50% in the falls). No measured case was of a large ligand, or on Mo or a compound.", "For 42 random fragments and faces, a search twice as long from another seed differed by 0.010 eV a copy on average over 216 counts (4% of their mean change with coverage), and 0.24 at worst, where no atom of the slab had moved by over 0.8 Å. Where one had, it was 0.037 eV a copy on average over 69 counts (11% of their mean change with coverage), and 0.23 at worst.", "In 54 random cases with no spin in the narrower cells, VASP's r²SCAN+rVV10 gave the changes in a copy's mean energy with coverage within 0.011 eV of this program's on average (2.4% of their mean size), and 0.05 eV at worst."], "search": "At each count the learned potential PET-MAD began 96 to 112 relaxations, of ordered and random arrangements and of changes to the lowest. Another learned potential also ranked the lowest, with short anneals. DFT relaxed up to 4 of each count, and a lower one may exist.", "reaction": "tmeda(g) → tmeda*", "how_to_read": "A further copy's energy is the mean for those added since the row before. Structures have z from the clean slab's highest atom, and leave out H. Distances between copies leave out H.", "clean_face_in_rev-vdW-DF2": {"sides_Å": [[9.91, 0.0], [-4.96, 8.58]], "repeats_of_its_smallest_cell": 16, "work_function_eV": 5.21, "highest_atoms_Å": "Co 0.00 1.43 -1.94; Co -1.24 3.57 -1.94; Co -2.48 5.72 -1.94; Co -3.72 7.87 -1.94; Co 2.48 1.43 -1.94; Co 1.24 3.57 -1.94; Co 0.00 5.72 -1.94; Co -1.24 7.87 -1.94; Co 4.96 1.43 -1.94; Co 3.72 3.57 -1.94; Co 2.48 5.72 -1.94; Co 1.24 7.87 -1.94; Co 7.44 1.43 -1.94; Co 6.20 3.58 -1.94; Co 4.96 5.72 -1.94; Co 3.72 7.87 -1.94; Co 1.24 0.71 0.00; Co 0.00 2.86 0.00; Co -1.24 5.01 0.00; Co -2.48 7.15 0.00; Co 3.72 0.72 0.00; Co 2.47 2.86 0.00; Co 1.24 5.01 0.00; Co 0.00 7.15 0.00; Co 6.19 0.71 0.00; Co 4.95 2.86 0.00; Co 3.72 5.01 0.00; Co 2.48 7.15 0.00; Co 8.67 0.71 0.00; Co 7.43 2.86 0.00; Co 6.19 5.01 0.00; Co 4.95 7.15 0.00"}, "layers": [{"copies": 1, "per_nm²": 1.2, "each_further_copy_eV": {"rev-vdW-DF2": -1.45, "r²SCAN+rVV10": -1.78, "optB88-vdW": -1.58, "RPBE": 0.56, "range": "2.34 eV, 174% of their mean size (0.33 eV without RPBE)", "signs": "differ, but only by RPBE's"}, "in_rev-vdW-DF2": {"copies_by_their_bonds": {"N to 1 Co (×2)": 1}, "bonds_to_the_slab_Å": {"N–Co": "2.28 to 2.29"}, "mean_bader_charge_e": 0.01, "work_function_eV": 3.25, "moment_of_the_cell_μB": {"clean": 106.89, "with_it": 106.52}, "largest_move_of_a_slab_atom_Å": 0.19, "structure_Å": "C 3.80 2.12 2.90; N 4.03 0.73 2.45; C 3.04 -0.13 3.13; C 5.43 0.38 2.83; C 5.74 -1.11 2.83; N 7.14 -1.46 2.45; C 8.13 -0.60 3.13; C 7.37 -2.85 2.90"}}, {"copies": 2, "per_nm²": 2.4, "each_further_copy_eV": {"rev-vdW-DF2": -0.63, "r²SCAN+rVV10": -0.7, "optB88-vdW": -0.93, "RPBE": 0.6, "range": "1.53 eV, 214% of their mean size (0.30 eV without RPBE)", "signs": "differ, but only by RPBE's"}, "mean_of_all_copies_eV": {"rev-vdW-DF2": -1.04, "r²SCAN+rVV10": -1.24, "optB88-vdW": -1.25, "RPBE": 0.58}, "in_rev-vdW-DF2": {"copies_by_their_bonds": {"no bond to the slab": 2}, "to_the_nearest_other_copy_Å": "3.54", "mean_bader_charge_e": -0.02, "work_function_eV": 3.2, "moment_of_the_cell_μB": {"clean": 106.89, "with_it": 106.57}, "largest_move_of_a_slab_atom_Å": 0.2, "structure_Å": "C -1.87 1.94 3.07; N -0.91 0.95 2.55; C -1.19 -0.38 3.11; C 0.48 1.37 2.85; C 0.87 1.50 4.33; N 2.32 1.60 4.48; C 2.69 1.58 5.89; C 2.88 2.78 3.83; C -4.10 5.19 3.85; N -3.47 6.29 4.56; C -3.78 6.23 5.98; C -2.02 6.34 4.35; C -1.68 6.51 2.86; N -0.30 6.93 2.54; C -0.01 8.27 3.09; C 0.67 5.94 3.05"}}], "denser_layers": "With 3 copies DFT's relaxations left no such layer: a copy rose out of contact with the slab (6 starts). So the last row is where the search ended, and a real layer may saturate before or after it.", "whether_the_methods_agree_on_further_copies": {"margin_eV": 0.05, "on_each_member's_sign": {"agree": 0, "disagree": 2}, "on_each_pair's_order": {"agree": 0, "disagree": 0, "too_close_to_tell": 1}}, "run_times": ["a search for a fragment's layers with the learned potential PET-MAD (160 atoms): 2,280 s on 16 vCPUs (AMD EPYC).", "anneals by molecular dynamics, and relaxations with a learned potential, and not DFT, 3 runs (88 to 136 atoms): 114 to 169 s each on one shared H100.", "relaxations with a learned potential, and not DFT, 3 runs (88 to 136 atoms): 2 to 4 s each on one shared H100.", "rev-vdW-DF2 relaxation of a slab in our DFT code, 15 runs (64 to 136 atoms): 79 to 1,264 s each on 16 vCPUs (AMD EPYC, Intel Xeon).", "rev-vdW-DF2 single point on a slab in our DFT code, with a search for lower electronic states, 3 runs (64 to 88 atoms): 202 to 549 s each on 16 vCPUs (AMD EPYC, Intel Xeon).", "r²SCAN+rVV10 single point on a slab in our DFT code, with a search for lower electronic states, 2 runs (64 to 88 atoms): 370 to 541 s each on 16 vCPUs (Intel Xeon).", "optB88-vdW single point on a slab in our DFT code, with a search for lower electronic states, 2 runs (64 to 88 atoms): 180 to 189 s each on 16 vCPUs (AMD EPYC).", "RPBE single point on a slab in our DFT code, with a search for lower electronic states, 2 runs (64 to 88 atoms): 527 to 566 s each on 16 vCPUs (Intel Xeon).", "rev-vdW-DF2 single point on a slab in our DFT code, with a search for lower electronic states (112 atoms): 150 s on 32 vCPUs (AMD EPYC).", "r²SCAN+rVV10 single point on a slab in our DFT code, with a search for lower electronic states (112 atoms): 268 s on 32 vCPUs (AMD EPYC).", "optB88-vdW single point on a slab in our DFT code, with a search for lower electronic states (112 atoms): 367 s on 32 vCPUs (Intel Xeon).", "RPBE single point on a slab in our DFT code, with a search for lower electronic states (112 atoms): 311 s on 32 vCPUs (Intel Xeon)."]}